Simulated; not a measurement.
{"formula": "Cd2SeS", "space_group": "P-4m2", "property": "Bader charges", "method": {"name": "r²SCAN+rVV10, with Bader's analysis of the density", "program": "our DFT code", "known_error": "In our tests on over 100 crystals, our DFT code's and VASP's mean charges of an element differed by 0.01 e in the median, and by about 0.3 e at most, in perchlorates, where our DFT code's match a calculation with all the electrons."}, "notes": ["A Bader charge is not an oxidation state: in a salt it's usually smaller, and in an alloy it also counts how the atoms share the space.", "Our own script averages the atoms' charges, and gives any maximum of the density on a bond between two like atoms of a non-metal or metalloid to those atoms.", "The remaining notes are on the crystal's structure and ground state.", "The gap in r²SCAN+rVV10 is typically 20 to 30% too narrow, by our tests."], "values": {"mean_charges_e": {"Cd": 0.87, "Se": -0.82, "S": -0.93}, "mean_basin_volumes_Å3": {"Cd": 21.3, "Se": 34.0, "S": 30.0}}, "structure": {"cell": {"a": 4.226, "c": 5.973}, "sites": [["Cd", "2g", 0, 0.5, 0.2621], ["Se", "1a", 0, 0, 0], ["S", "1c", 0.5, 0.5, 0.5]], "relaxed_in": "r²SCAN+rVV10", "starting_structure": "a calculated one from the Open Quantum Materials Database"}, "ground_state": {"method": "r²SCAN+rVV10", "program": "our DFT code", "energy_above_hull_meV_per_atom": 7, "magnetic_order": "none"}, "run_times": {"this_property": ["Our DFT code, r²SCAN+rVV10 single point with Bader charges (4 atoms, 392 k-points): 9 s on 4 vCPUs (Intel Xeon)."]}}